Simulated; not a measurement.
{"formula": "Sm2Ni3Si5", "space_group": "Ibam", "property": "electric field gradients and quadrupole couplings", "method": {"name": "r²SCAN", "program": "our DFT code", "known_error": "In our tests on 74 crystals, 83 quadrupole couplings of various elements lay typically 10% from the measured ones, and within 25% four times in five, though small ones can be far off."}, "notes": ["The gradients are for atoms at rest. Vzz is the tensor's principal value of largest size. A coupling is the size of eQVzz/h, for the isotope's tabulated quadrupole moment Q (Stone, IAEA, INDC(NDS)-0833, 2021). A site's number counts its element's sites in the structure's order.", "In our tests on five metals of lanthanides with 4f in the core, each relaxed in both codes, our DFT code's and VASP's gradients at atoms other than the lanthanide and Pt differed by up to a quarter, and small ones and their asymmetries by more.", "Any hyperfine field from the 4f moments of Sm is left out.", "The remaining notes are on the crystal's structure and ground state.", "Sm is calculated as trivalent, with its 4f electrons held in the core, so their moment and levels are left out. Its PAW file is pslibrary's, regenerated with an added f projector that was set by agreement with VASP."], "caution": "Some of these results are doubtful; see the notes after them.", "values": {"sites": {"Sm": {"Vzz_1e21_V_per_m2": null}, "Ni1": {"Vzz_1e21_V_per_m2": 2.28, "asymmetry": 0.62, "Vzz_axis": "along b", "isotope": "61Ni", "quadrupole_coupling_size_MHz": 8.92, "highest_NQR_line_MHz": 4.74}, "Ni2": {"Vzz_1e21_V_per_m2": -0.58, "asymmetry": 0.79, "Vzz_axis": "at 75° to its shortest bond (to Si)", "isotope": "61Ni", "quadrupole_coupling_size_MHz": 2.28, "highest_NQR_line_MHz": 1.25}, "Si1": {"Vzz_1e21_V_per_m2": -2.58, "asymmetry": 0.36}, "Si2": {"Vzz_1e21_V_per_m2": -3.69, "asymmetry": 0.3}, "Si3": {"Vzz_1e21_V_per_m2": -3.0, "asymmetry": 0.08}}}, "structure": {"cell": {"a": 9.586, "b": 11.21, "c": 5.695}, "sites": [["Sm", "8j", 0.2382, 0.3697, 0], ["Ni", "4a", 0, 0, 0.25], ["Ni", "8j", 0.1122, 0.6328, 0], ["Si", "4b", 0.5, 0, 0.25], ["Si", "8g", 0, 0.2373, 0.25], ["Si", "8j", 0.1479, 0.1086, 0]], "relaxed_in": "r²SCAN", "starting_structure": "a calculated one from the Materials Project"}, "ground_state": {"method": "r²SCAN", "program": "our DFT code", "energy_above_hull_meV_per_atom": 0, "magnetic_order_without_4f_moments": "none"}, "notes_on_the_results": {"notes": ["In 10²¹ V/m², Vzz comes out as +4.61 (asymmetry 0.81) at Sm. That isn't given as a value, since the 4f electrons are frozen as a round shell, which leaves out their own gradient.", "At Ni2, a coarser mesh of k-points changes the gradient by 9%.", "By Löwdin's projections, Ni1's d orbitals hold 8.89 electrons, and dxy + dx²−y² − (dxz + dyz)/2 − dz² is +0.02, with z along the axis of Vzz; Ni2's d orbitals hold 8.88 electrons, and dxy + dx²−y² − (dxz + dyz)/2 − dz² is −0.03, with z along the axis of Vzz. These counts move charge from anions to cations, so they compare only between sites with like neighbours, and to about 0.03 electron. A positive imbalance makes Vzz more positive, but uneven p orbitals, which aren't counted, often outweigh it.", "The gradient at Ni1 and Ni2 is less sure than the known error says. In our repeats of gradients over 0.3 × 10²¹ V/m² that passed our other checks, our DFT code's and VASP's sizes differed by over a quarter at 17 of 48 sites of Ni and 12 of 44 of Ir, against 4% of all others.", "At Si1, Si2 and Si3, a coarser mesh of k-points may change the gradient by up to a quarter, or by 0.04 × 10²¹ V/m² where it is small.", "Where the asymmetry is near 1, Vzz's sign and axis say little."]}, "run_times": {"this_property": ["Our DFT code, r²SCAN single point with electric field gradients, 2 runs (20 atoms): 18 s (360 k-points) and 31 s (720 k-points) on 16 vCPUs (AMD EPYC).", "Our DFT code, r²SCAN single point (20 atoms, 360 k-points): 26 s on 16 vCPUs (AMD EPYC).", "Together these used 20 vCPU-minutes."]}}